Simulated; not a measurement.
{"formula": "Mg2AgZn3", "space_group": "Fmmm", "property": "plasma frequency and Fermi velocity", "method": {"name": "r²SCAN", "program": "The DFT code and BoltzTraP2 26.3.1", "known_error": "In our tests on 28 metals, its plasma frequencies missed the measured ones by 13% in the median and were mostly too high, most of all in the magnets Fe and FeSn, at 1.7 and 2.6 times the measured."}, "notes": ["BoltzTraP2 interpolated the bands from 1240 irreducible k-points. The sums over the Fermi surface are at 300 K, without spin–orbit coupling. The plasma frequency is Drude's, unscreened. All electrons are taken to have one mean free path λ, which isn't calculated. Correlations that make electrons heavier are left out."], "values": {"plasma_frequency_eV": 7.06, "rms_fermi_velocity_1e5_m_per_s": 11.6, "resistivity_times_mean_free_path_1e-16_ohm_m2": 11.8, "lowest_plasma_frequency_eV": 6.94, "highest_plasma_frequency_eV": 7.12, "resistivity_times_mean_free_path_along_best_axis_1e-16_ohm_m2": 11.4, "resistivity_times_mean_free_path_along_worst_axis_1e-16_ohm_m2": 12.5}, "structure": {"cell": {"a": 5.948, "b": 8.863, "c": 15.352}, "sites": [["Mg", "8f", 0.25, 0.25, 0.25], ["Mg", "8g", 0.2491, 0, 0], ["Ag", "8i", 0, 0, 0.1666], ["Zn", "8i", 0, 0, 0.3365], ["Zn", "16m", 0, 0.2455, 0.4183]], "relaxed_in": "r²SCAN", "starting_structure": "a calculated one from the Alexandria database"}, "ground_state": {"method": "r²SCAN", "program": "dft", "energy_above_hull_meV_per_atom": 62, "magnetic_order": "none"}, "notes_on_the_results": {"notes": ["The plasma frequency is 7.12 eV along c, 7.10 along b and 6.94 along a, with a root mean square of 7.06. On their own k-mesh, these sums have 0.24 states per eV and atom at the Fermi level.", "The resistivity times λ is 11.4 × 10⁻¹⁶ Ω m² along b, 11.6 along c and 12.5 along a, with a harmonic mean of 11.8.", "The remaining notes are on the crystal's structure and ground state.", "The crystal lies 62 meV per atom above another structure of this formula, one from Alexandria in space group R-3m."]}, "run_times": {"this_property": ["r²SCAN single point with band energies, 7 runs (12 atoms, 240 k-points): from 14 s (bands at 195 k-points) to 67 s (bands at 456 k-points) on 16 vCPUs, summing to 4.6 min.", "BoltzTraP2, band interpolation and Boltzmann transport, 4 runs (12 atoms): from 15 s (6 bands, 70 irreducible k-points) to 18 s (7 bands, 1,240 irreducible k-points) on 4 vCPUs (Intel Xeon), summing to 64 s.", "Together these used 78 vCPU-minutes."]}}